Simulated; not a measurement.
{"formula": "CrGeTe3", "space_group": "R-3", "property": "Bader charges", "method": {"name": "r²SCAN+rVV10, with Bader's analysis of the density", "program": "our DFT code", "known_error": "In our tests on over 100 crystals, our DFT code's and VASP's mean charges of an element differed by 0.01 e in the median, and by about 0.3 e at most, in perchlorates, where our DFT code's match a calculation with all the electrons."}, "notes": ["A Bader charge is not an oxidation state: in a salt it's usually smaller, and in an alloy it also counts how the atoms share the space.", "Our own script averages the atoms' charges, and gives any maximum of the density on a bond between two like atoms of a non-metal or metalloid to those atoms.", "The values leave out spin–orbit coupling.", "The remaining notes are on the crystal's structure and ground state.", "Without a U, the gap in r²SCAN+rVV10 of a compound with moments on an open d shell can be several times too narrow.", "With spin–orbit coupling a gap in r²SCAN+rVV10 is usually too narrow, so it needn't be nearer the real one than the gap without.", "r²SCAN+rVV10 can choose the wrong magnetic order, or give one to a crystal that really has none."], "values": {"mean_charges_e": {"Cr": 1.01, "Ge": 0.3, "Te": -0.44}, "mean_basin_volumes_Å3": {"Cr": 12.7, "Ge": 19.7, "Te": 36.4}}, "structure": {"cell": {"a": 6.875, "c": 20.771}, "sites": [["Cr", "6c", 0, 0, 0.1658], ["Ge", "6c", 0, 0, 0.4427], ["Te", "18f", -0.0029, 0.3671, 0.583]], "relaxed_in": "r²SCAN+rVV10", "starting_structure": "a measured one from the Crystallography Open Database"}, "ground_state": {"method": "r²SCAN+rVV10", "program": "our DFT code", "energy_above_hull_meV_per_atom": 0, "magnetic_order": "ferromagnetic"}, "run_times": {"this_property": ["Our DFT code, r²SCAN+rVV10 single point with Bader charges (10 atoms, 196 k-points, spin-polarised): 20 s on 16 vCPUs (AMD EPYC)."]}}